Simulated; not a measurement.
{"formula": "BaP2TeS8", "space_group": "R-3", "property": "refractive index and optical absorption", "method": {"name": "r²SCAN by independent particles, moved to HSE06's gap, without excitons, local fields, phonons or spin–orbit coupling", "program": "dft", "known_error": "In our tests on 54 crystals with direct gaps over 1.2 eV, it missed the refractive index measured below the gap by 3% on average, while Abbe numbers were about a quarter too high, and absorption near the edge was often only half the measured."}, "notes": ["If p, d or f levels of Te form a band edge, spin–orbit coupling mixes them, which can brighten a weak or forbidden transition, though not one that parity forbids.", "The onsets share the error of HSE06's gap. In our tests on 150 semiconductors to which it gave 1 to 4 eV, HSE06 missed the measured gap by 0.3 eV on average, and was up to about 1 eV too narrow in ionic ones.", "Coordinates of k are in the reciprocal axes of the conventional cell.", "The remaining notes are on the crystal's structure and ground state.", "The gap in r²SCAN is typically 20 to 30% too narrow, by our tests.", "With spin–orbit coupling a gap in r²SCAN is usually too narrow, so it needn't be nearer the real one than the gap without."], "caution": "Some of these results are doubtful; see the notes after them.", "structure": {"cell": {"a": 6.047, "c": 26.952}, "sites": [["Ba", "3a", 0, 0, 0], ["P", "6c", 0, 0, 0.2498], ["Te", "3b", 0, 0, 0.5], ["S", "6c", 0, 0, 0.3238], ["S", "18f", 0.0059, 0.3626, 0.5597]], "relaxed_in": "r²SCAN", "starting_structure": "a calculated one from the Alexandria database"}, "values": {"refractive_index_at_long_wavelengths": 3.08, "electronic_permittivity": 9.47, "refractive_index_at_589_nm": 4.47, "refractive_index_at_589_nm_by_polarisation": {"across c": 4.35, "along c": 4.73}, "birefringence_at_long_wavelengths": 0.1, "birefringence_at_589_nm": 0.381, "abbe_number": null, "onset_of_direct_absorption_at_1_per_μm_eV": 1.98, "onset_above_band_gap_eV": 0.08, "onset_of_direct_absorption_at_10_per_μm_eV": 2.0, "direct_absorption_at_589_nm_per_μm": 22, "efficiency_of_an_ideal_solar_cell_0.5_μm_thick_by_direct_absorption_percent": 22.2}, "ground_state": {"method": "r²SCAN", "program": "dft", "energy_above_hull_meV_per_atom": 85, "magnetic_order": "none"}, "notes_on_the_results": {"notes": ["Every transition is moved up by 0.43 eV, which makes the least direct gap 1.98 eV, as in HSE06. The band gap in HSE06 is 1.90 eV, and without phonons nothing is absorbed between the two.", "The transition across r²SCAN's least direct gap, at the zone-boundary point k = (0, 0.5, 1), is weak: its Kane energy 2|p|²/m is 0.70 eV, as a mean over polarisations (0.45 across c and 1.2 along c). The first transition at that point whose mean Kane energy is 1 eV or more lies 1.11 eV higher. But absorption is strong just above that gap, so the transition across the least direct gap doesn't describe the edge.", "Up to 9 eV, the mean ε₂, smoothed by 0.1 eV, has peaks of 16 at 2.5 eV, 8.1 at 4.0 eV and 7.0 at 6.8 eV.", "Light of 589 nm lies above the direct gap, so the index there is the real part of a complex one, which we haven't tested and which can change fast with the wavelength. The mean index doesn't rise from 656 nm to 486, where it is 4.07 and 3.10, so it has no Abbe number.", "Sunlight (AM1.5G) offers 17.1 mA/cm² above the band gap of 1.90 eV, of which a film 500 nm thick on a mirror, with no reflection at its front, absorbs 15.1 by direct transitions. With only the radiative loss of a perfect absorber with that gap, a film's efficiency would be 22.2%.", "Spin–orbit coupling, which is left out, narrows the least direct gap by 0.11 eV, and may move the onsets by as much."]}, "run_times": {"this_property": ["HSE06 single point with band energies (12 atoms, 49 k-points, bands at 5 k-points): 20 s on 16 vCPUs (AMD EPYC).", "r²SCAN single point with independent-particle optics (12 atoms, 81 k-points, 100 bands, k·p interpolation between the k-points): 36 s on 4 vCPUs (AMD EPYC).", "r²SCAN single point with independent-particle optics (12 atoms, 81 k-points, 1 k-point for the optics, 26 empty bands): 14 s on 4 vCPUs (AMD EPYC).", "Together these used 8.7 vCPU-minutes."]}}